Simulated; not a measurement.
{"formula": "Na2PaBr6", "space_group": "P-31c", "property": "band gap", "method": {"name": "HSE06, without phonons or spin–orbit coupling", "program": "dft", "known_error": "We have no test on such magnets, and in our tests on four magnetic dioxides of actinides HSE06 missed the measured gap by 0.3 eV on average."}, "notes": ["Spin–orbit coupling, which is left out, splits a partly filled f shell, and may change this gap markedly.", "The remaining notes are on the crystal's structure and ground state.", "Few compounds of Pa have been made, so a missing competing phase is likelier than usual.", "A partly filled 5f shell has several states in r²SCAN, and a calculation can end in one that is up to 0.1 eV per atom above the lowest, with another gap and another ranking of the magnetic orders.", "r²SCAN puts the filled 5f levels of protactinium too high and the empty ones too low, so the real gap may be much wider than r²SCAN's, as it was by 1.5 to 2 eV in our tests of three dioxides.", "r²SCAN+rVV10 can choose the wrong magnetic order, or give one to a crystal that really has none."], "caution": "The crystal's structure or ground state is in some doubt; see the notes after the results.", "values": {"band_gap_eV": 3.39, "gap_type": "direct", "valence_top_at": "M", "conduction_bottom_at": "M", "least_direct_gap_eV": 3.39, "band_gap_with_spin_orbit_eV": null}, "structure": {"cell": {"a": 7.276, "c": 12.608}, "sites": [["Na", "2a", 0, 0, 0.25], ["Na", "2c", "1/3", "2/3", 0.25], ["Pa", "2d", "2/3", "1/3", 0.25], ["Br", "12i", 0.0153, 0.3477, 0.6238]], "relaxed_in": "r²SCAN+rVV10", "starting_structure": "a guess, made by putting other elements into another crystal's structure, and relaxing or resizing it with learned potentials"}, "ground_state": {"method": "r²SCAN+rVV10", "program": "dft", "energy_above_hull_meV_per_atom": 0, "band_gap_eV": 1.29, "band_gap_with_spin_orbit_eV": 1.05, "magnetic_order": "ferromagnetic", "kind_of_order_is_decided_in_this_method": false}, "notes_on_the_results": {"notes": ["Both edges belong to the majority spin.", "The valence bands are as high at Γ, to within 0.01 eV.", "HSE06 with spin–orbit coupling isn't set up here for magnets. The change that the coupling makes in r²SCAN+rVV10 would leave a gap of 3.15 eV, but what it does to this partly filled shell there needn't hold in HSE06.", "The remaining notes are on the crystal's structure and ground state.", "The ground state's moments on protactinium are the spins alone, without the orbital moments that spin–orbit coupling brings. The real moments on protactinium, and their order, may be quite different, or they may vanish.", "The magnetic order is undecided, since the lowest states are too close to rank with confidence. The spins lie 7.3 Å or more apart and hardly couple, so they would be paramagnetic at all but the lowest temperatures."]}, "run_times": {"this_property": ["HSE06 single point with band energies (18 atoms, 18 k-points, bands at 3 k-points, spin-polarised): 6.0 min on 16 vCPUs (Intel Xeon).", "HSE06 single point with band energies (18 atoms, 18 k-points, bands at 3 k-points, spin-polarised): 3.0 min on 32 vCPUs (Intel Xeon).", "PBEsol+U single point, 2 runs (18 atoms, 2×2×2 k-mesh, spin-polarised): 18 to 31 s each on 4 vCPUs (Intel Xeon).", "PBEsol+U search for the lowest filling of the orbitals (18 atoms, 2×2×2 k-mesh, spin-polarised, light settings): 83 s on 4 vCPUs (Intel Xeon).", "Together these used 3.4 vCPU-hours."]}}